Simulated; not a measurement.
{"formula": "Na3DyCl6", "space_group": "P2_1/c", "property": "point defect", "of": {"defect": "Dy on Na's site", "site": ["Na", "4e", 0.2077, 0.0882, 0.7418]}, "method": {"name": "HSE06 supercell at one k-point, with the atoms held where r²SCAN+rVV10 left them after a search in PBEsol, and corrected for its size, with the 4f electrons of Dy held in the core, as many as Dy³⁺ has", "program": "VASP 6.6.1, with our DFT code for the band gap and the permittivities, and pydefect 0.10.1 for the correction", "known_error": "This sort of defect wasn't checked systematically, but donors' levels deeper than 0.1 eV were 0.3 eV from measured ones on average, and anion vacancies' 0.5 eV; any level at which the 4f shell of Dy gains or loses an electron is missing, and so is any charge that needs one."}, "notes": ["Each charge's spin was chosen at a k-point that splits degenerate levels, and in PBEsol unless another came close there, so a higher one may be the true one. Only the nearest neighbours are listed, so longer bonds may be left out.", "The remaining notes are on the crystal's structure and ground state.", "Dy is calculated as trivalent, with its 4f electrons held in the core, so their moment and levels are left out. Its PAW file is pslibrary's, regenerated with an added f projector that was set by agreement with VASP.", "The gap in r²SCAN+rVV10 is usually too narrow, but the 4f levels that are left out, above all Pr's and Tb's, can really lie inside a wide gap, and make the real one narrower still."], "caution": "Some of these results are doubtful; see the notes after them.", "structure": {"cell": {"a": 6.7, "b": 7.226, "c": 11.932, "beta": 122.89}, "sites": [["Na", "2a", 0, 0, 0], ["Na", "4e", 0.2077, 0.0882, 0.7418], ["Dy", "2d", 0.5, 0, 0.5], ["Cl", "4e", 0.1114, 0.1802, 0.4313], ["Cl", "4e", 0.2518, 0.6917, 0.4205], ["Cl", "4e", 0.4052, 0.0625, 0.2576]], "relaxed_in": "r²SCAN+rVV10", "starting_structure": "a measured one from the Crystallography Open Database"}, "values": {"host_band_gap_eV": 6.77, "stable_charges": [2, 1, 0, -1], "transition_levels": [{"charges": "+2/+1", "above_valence_band_eV": 4.97, "below_conduction_band_eV": 1.79}, {"charges": "+1/0", "above_valence_band_eV": 5.53, "below_conduction_band_eV": 1.23}, {"charges": "0/-1", "above_valence_band_eV": 6.3, "below_conduction_band_eV": 0.46}]}, "ground_state": {"method": "r²SCAN+rVV10", "program": "our DFT code", "energy_above_hull_meV_per_atom": 7, "magnetic_order_without_4f_moments": "none"}, "notes_on_the_results": {"notes": ["Charges from +2 to −2 were calculated, in a supercell of 60 atoms whose images lie 9.9 Å apart. There, at one mean-value k-point, away from Γ, VASP relaxed 21 defect structures with PBEsol, and then, with r²SCAN+rVV10, the best at each charge that the defect held. A relaxation stops, often at its first step in the second functional, once it is predicted to gain under 4 meV more in the first or 8 meV in the second, and that gain is counted. One that runs out of steps may have up to 50 meV left. The size correction (after Kumagai and Oba) uses a static permittivity taken as 7 to 40 by axis. In our DFT code's perturbation theory with r²SCAN a polar vibration is too near zero in frequency to fix the permittivity, and that vibration is taken as real and very soft. Of two sites it is on the one that is lowest at a charge of +2, by 0.16 eV in PBEsol. Its other charges were started only there, and on another site its levels may differ.", "VASP then ran HSE06 on five of the defect's structures and on the perfect cell, with the atoms held. Those are the states that were stable in r²SCAN or might become so, and the hybrid hasn't tested any other charge. The valence-band top is the perfect cell's highest level, moved by r²SCAN's step from its k-point to the true top, and the gap of 6.8 eV is HSE06's by our DFT code. The 4f electrons of Dy are held in the core, so any band edge, level or trapping that they would bring is left out.", "As the Fermi level rises through the gap, the defect's charge goes from +2 to +1, then 0, then −1. (+2/+1) lies 4.97 eV above the valence-band top and 1.79 eV below the conduction-band bottom. (+1/0) lies 5.53 eV above the valence-band top and 1.23 eV below the conduction-band bottom. (0/−1) lies 6.30 eV above the valence-band top and 0.46 eV below the conduction-band bottom.", "Counting from the valence-band top, the study from r²SCAN+rVV10's energies, in the same gap, has (+2/+1) at 4.91 eV; (+1/0) at 5.44 eV; (0/−1) at 6.19 eV.", "At a charge of +2, it has 7 Cl at 2.70 to 2.89 Å, where Na had 6 Cl at 2.79 to 3.15 Å. At a charge of +1, with one unpaired electron and 96% of the atoms' spin on two Dy, it has 7 Cl at 2.72 to 2.87 Å, where Na had 6 Cl at 2.79 to 3.15 Å, and lies 0.4 Å off the site. At a charge of 0, with two unpaired electrons and 81% of the atoms' spin on two Dy, it has 7 Cl at 2.79 to 2.94 Å, where Na had 6 Cl at 2.79 to 3.15 Å, and lies 0.4 Å off the site. At a charge of −1, with one unpaired electron and 88% of the atoms' spin on three Dy, it has 7 Cl at 2.82 to 2.96 Å and 1 Dy at 3.29 Å, where Na had 6 Cl at 2.79 to 3.15 Å, and lies 0.4 Å off the site.", "At a charge of −1 at least one starting structure didn't settle, or rearranged the whole cell, and is left out.", "In the study in r²SCAN, the last electron at a charge of −1 is bound hardly more deeply, if at all, than one that traps itself in the perfect crystal, which gains 0.83 eV with its self-interaction avoided. So it may belong or pass to the host, and that charge may not be stable. HSE06 often makes so wide a gap too narrow, by a few tenths of an eV or, in the widest, by over 2 eV, so levels may lie further from one edge or both than is given, and one just inside the true gap may be missed."]}, "run_times": {"this_property": ["Our DFT code, r²SCAN single point (20 atoms, 24 k-points): 13 s on 4 vCPUs (Intel Xeon).", "Our DFT code, r²SCAN single point (20 atoms, 90 k-points): 13 s on 16 vCPUs (Intel Xeon).", "Our DFT code, r²SCAN single point with band energies, 2 runs (20 atoms, 24 k-points): 7 s (bands at 51 k-points) and 10 s (bands at 24 k-points) on 16 vCPUs.", "Our DFT code, r²SCAN single point with band energies (20 atoms, 40 k-points, bands at 4 k-points): 23 s on 4 vCPUs (Intel Xeon).", "Our DFT code, HSE06 single point with band energies (20 atoms, 12 k-points, bands at 3 k-points): 85 s on 16 vCPUs (Intel Xeon).", "Our DFT code, r²SCAN DFPT Γ-point phonons, permittivity and Born charges with their ground state (20 atoms, 24 k-points, 96-point k-mesh for the field's response in a reduced basis): 10 min on 16 vCPUs (Intel Xeon).", "pydefect, finite-size charge corrections, 23 runs: 2 to 3 s each on 4 vCPUs (AMD EPYC), summing to 50 s.", "Its runs, timed or not, include those on the perfect crystal, and the semilocal search for the defect's structures."]}}